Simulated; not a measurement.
{"formula": "Ni3InGe2", "space_group": "P6/mmm", "property": "relaxed structure and formation energy", "method": {"name": "r²SCAN", "program": "dft", "known_error": "On alloys and other crystals with few anions or none in our tests, it missed measured formation enthalpies by 0.05 eV per atom and volumes by 1.5% on average. Its competing phases and elements may have used any of our builds. Put on one zero, their energies agreed within 0.13 meV per atom in nine of ten, but about one magnetic run in fifty ended in another state."}, "notes": ["A learned potential took the relaxation's first steps, and DFT finished it. No distortion of lower symmetry was looked for, except any that an order of spins or orbitals brings, so the crystal may be unstable against one.", "The hull is built from a list of measured and predicted phases of these elements, in the same method. Most of those were relaxed by a learned potential and then loosely by DFT, which in a few left the potential's cell as it was.", "In our tests the cohesive energies of 22 transition metals missed by 0.4 eV per atom on average, and a compound carries its elements' errors in proportion.", "The states at the Fermi level are averaged over about 0.1 eV.", "Our list of phases has no other structure of this formula, so none was compared."], "values": {"formation_energy_eV_per_atom": -0.272, "energy_above_hull_meV_per_atom": 0, "cohesive_energy_eV_per_atom": 4.29, "band_gap_eV": 0.0, "states_at_fermi_level_per_eV_per_atom": 0.27, "unenhanced_sommerfeld_coefficient_mJ_per_K2_per_mol_of_atoms": 0.64, "density_g_per_cm3": 8.2, "volume_Å3_per_atom": 14.71, "magnetic_order": "none", "dimensions_of_bonding": 3, "is_polar": false, "nearest_neighbours_Å": {"Ni–Ge": 2.42, "Ni–In": 2.58}, "neighbours": {"Ni": "4 Ge at 2.42 Å, 4 Ni at 2.58 Å and 2 In at 2.58 Å", "In": "6 Ni at 2.58 Å", "Ge": "6 Ni at 2.42 Å"}, "shortest_distances_of_other_pairs_Å": {"Ge–Ge": 2.98, "In–Ge": 3.54, "In–In": 3.81}, "lowest_mixture_of_other_formulas": [{"formula": "NiGe", "space_group": "Pnma", "share_of_atoms": 0.444, "formation_energy_eV_per_atom": -0.263, "structure_is_from": "the Materials Project"}, {"formula": "Ni3Ge2", "space_group": "Pnma", "share_of_atoms": 0.278, "formation_energy_eV_per_atom": -0.271, "structure_is_by_analogy": true}, {"formula": "Ni2In3", "space_group": "P-3m1", "share_of_atoms": 0.278, "formation_energy_eV_per_atom": -0.223, "structure_is_from": "the Materials Project"}], "energy_above_that_mixture_meV_per_atom": -18}, "structure": {"cell": {"a": 5.17, "c": 3.814}, "sites": [["Ni", "3f", 0.5, 0, 0], ["In", "1a", 0, 0, 0], ["Ge", "2d", "1/3", "2/3", 0.5]], "relaxed_in": "r²SCAN", "before_relaxation": {"source": "a calculated one, made by putting other elements into a structure from the Materials Project or the Crystallography Open Database and relaxing it with the learned potential PET-OMat", "space_group": "P6/mmm", "cell": {"a": 5.21, "c": 3.871}, "sites": [["Ni", "3f", 0.5, 0, 0], ["In", "1a", 0, 0, 0], ["Ge", "2d", "1/3", "2/3", 0.5]]}}, "notes_on_the_results": {"notes": ["The formation energy is relative to ferromagnetic fcc Ni, tetragonal In and diamond Ge.", "No lower state came from starting with parallel spins."]}, "run_times": {"relaxation_and_ground_state": ["The learned potential PET-OMat, first guess at the structure, which DFT may not use (6 atoms): 7 s on 4 vCPUs (Intel Xeon).", "r²SCAN single point, 5 runs (6 atoms): from 6 s (441 k-points, light settings) to 10 s (1,300 k-points) on 4 vCPUs (AMD EPYC), summing to 41 s.", "r²SCAN relaxation (6 atoms, 490 k-points, 5 steps): 10 s on 4 vCPUs (AMD EPYC).", "r²SCAN single point with band energies (6 atoms, 640 k-points, bands at 213 k-points): 11 s on 4 vCPUs (AMD EPYC).", "Together these used 4.6 vCPU-minutes."]}}